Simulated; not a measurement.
{"formula": "Cs2NaRhH6", "space_group": "P-3m1", "property": "refractive index and optical absorption", "method": {"name": "r²SCAN by independent particles, moved to HSE06's gap, without excitons, local fields, phonons or spin–orbit coupling", "program": "dft", "known_error": "In our tests on 54 crystals with direct gaps over 1.2 eV, it missed the refractive index measured below the gap by 3% on average, while Abbe numbers were about a quarter too high, and absorption near the edge was often only half the measured."}, "notes": ["If this gap lies between the filled and the empty d levels of Rh, excitations within that shell can absorb light far below it.", "The onsets share the error of HSE06's gap. In our tests on 13 compounds of Ru, Rh or Os without moments, to which it gave under 2.3 eV, HSE06's gap was always wider than the measured one, by 0.35 eV on average.", "The remaining notes are on the crystal's structure and ground state.", "The gap in r²SCAN is typically 20 to 30% too narrow, by our tests."], "caution": "Some of these results are doubtful; see the notes after them.", "structure": {"cell": {"a": 6.345, "c": 5.561}, "sites": [["Cs", "2d", "1/3", "2/3", 0.2931], ["Na", "1a", 0, 0, 0], ["Rh", "1b", 0, 0, 0.5], ["H", "6i", 0.1259, 0.8741, 0.6701]], "relaxed_in": "r²SCAN", "starting_structure": "a calculated one from the Alexandria database"}, "values": {"refractive_index_at_long_wavelengths": 1.73, "electronic_permittivity": 3.01, "refractive_index_at_589_nm": 1.78, "refractive_index_at_589_nm_by_polarisation": {"across c": 1.78, "along c": 1.77}, "birefringence_at_long_wavelengths": 0.011, "birefringence_at_589_nm": 0.012, "abbe_number": 24, "onset_of_direct_absorption_at_1_per_μm_eV": 4.7, "onset_above_band_gap_eV": 0.29, "onset_of_direct_absorption_at_10_per_μm_eV": 5.2, "direct_absorption_at_589_nm_per_μm": 0, "efficiency_of_an_ideal_solar_cell_0.5_μm_thick_by_direct_absorption_percent": 0.0}, "ground_state": {"method": "r²SCAN", "program": "dft", "energy_above_hull_meV_per_atom": 0, "magnetic_order": "none"}, "notes_on_the_results": {"notes": ["Every transition is moved up by 1.14 eV, which makes the least direct gap 4.44 eV, as in HSE06. The band gap in HSE06 is 4.40 eV, and without phonons nothing is absorbed between the two.", "The transition across r²SCAN's least direct gap, at M, is forbidden or nearly so: its Kane energy 2|p|²/m is under 0.01 eV. The first transition at that point whose mean Kane energy is 1 eV or more lies 1.22 eV higher.", "The polarisations' onsets lie close together: their spread, from where one reaches 1 per μm to where all do, is 0.04 eV.", "Up to 11 eV, the mean ε₂, smoothed by 0.1 eV, has peaks of 6.7 at 6.0 eV and 2.5 at 10.4 eV.", "Spin–orbit coupling, which is left out, narrows the least direct gap by 0.08 eV, and may move the onsets by as much."]}, "run_times": {"this_property": ["HSE06 single point with band energies (10 atoms, 36 k-points, bands at 2 k-points): 9 s on 16 vCPUs (AMD EPYC).", "r²SCAN single point with independent-particle optics (10 atoms, 5×5×5 k-mesh, 69 bands, k·p interpolation between the k-points): 24 s on 4 vCPUs (AMD EPYC).", "r²SCAN single point with independent-particle optics (10 atoms, 5×5×5 k-mesh, 1 k-point for the optics, 24 empty bands): 9 s on 4 vCPUs (AMD EPYC).", "Together these used 4.6 vCPU-minutes."]}}